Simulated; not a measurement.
{"series": "NH3* + F* → NH2* + HF* on Ir(111)", "what_changes": "the layer that covers the face", "about": "These values are gathered from the members' own records, and the series may have further members that aren't given here. A pair of members is compared in the methods that have both. The methods disagree on it if two put it in opposite orders, each by more than any stated margin, and it's otherwise too close to tell if one is within that margin. Signs are counted likewise. A percentage is null where the mean size is within the margin. Agreement between methods doesn't show that they're right.", "quantities": [{"quantity": "the top above the reactants, in eV", "methods_and_checks": ["Plane-wave PAW DFT. rev-vdW-DF2 made the structures and vibrations, from starts that learned potentials proposed, and r²SCAN+rVV10, optB88-vdW and RPBE are single points on those structures. optB88-vdW is close kin to rev-vdW-DF2, so their agreement shows little. RPBE has no dispersion, so it binds large fragments too weakly, to the slab and to each other. A star marks what is adsorbed. Energies are electronic, with no zero-point energy unless they say so. PET-MAD ran with D3 dispersion. A covered cell keeps its whole layer, and no barrier to getting through that is counted. Against 15 barriers of small molecules on Ru, Rh, Ir and NiAl, derived from measurements (three are those of functionals that match molecular beams, one of them RPBE), the mean absolute error was 0.41 eV (46% of the mean size) in rev-vdW-DF2, 0.50 (55%) in r²SCAN+rVV10, 0.35 (39%) in optB88-vdW and 0.16 (18%) in RPBE. On average rev-vdW-DF2 put the 7 from the gas 0.56 eV (77%) too low, the 5 splittings on the surface 0.29 eV (31%) too low and the 3 recombinations 0.28 eV (22%) too high. In rev-vdW-DF2, 29 differences between them of over 0.2 eV (0.87 on average) were 58% off, and 86% had the right sign. So rev-vdW-DF2 missed our pass mark (0.2 eV and 25%, with differences under 50% off and 85% right in sign). RPBE met it. Trends between faces are barely tested. No measured case had a halogen, a precursor or a large ligand, or was on Mo or a silicide. That check is of clean faces. Among spectators only two values were checked, water's binding among O on Ru and CO's barrier to burning among O on Rh (with 0.44 of a layer, against the measured 0.5), and the mean absolute error was 0.18 eV (20% of the mean size) in rev-vdW-DF2, 0.33 (37%) in r²SCAN+rVV10, 0.18 (21%) in optB88-vdW and 0.27 (30%) in RPBE. These are too few for a pass."], "members": [{"member": "none", "rev-vdW-DF2": 0.84, "r²SCAN+rVV10": 0.97, "optB88-vdW": 0.86, "RPBE": 0.76}, {"member": "F*, 8 in the cell, or 7.8 a nm²", "note": "Its own record lists doubts.", "r²SCAN+rVV10": 1.94, "optB88-vdW": 1.8, "RPBE": 1.6}, {"member": "F*, 14 in the cell, or 13.6 a nm²", "note": "On the lowest proposed path DFT couldn't converge this step's saddle, so the barrier is only an estimate, which may be too high or too low.", "rev-vdW-DF2": 1.23, "r²SCAN+rVV10": 1.29, "optB88-vdW": 1.24, "RPBE": 1.25}]}]}